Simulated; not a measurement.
{"formula": "Ag2W2O7", "space_group": "P-1", "property": "band gap", "method": {"name": "HSE06, without phonons or spin–orbit coupling, but for the values that name the coupling", "program": "dft", "known_error": "In our tests on 25 oxides of early transition metals to which it gave 2 to 4 eV, HSE06 missed the measured gap, mostly an edge of absorption, by 0.4 eV on average, and was usually too wide."}, "notes": ["HSE06's band edges were sought on its k-mesh, at points where the ground state's bands lie at or near their edges, and where its own levels pointed to a narrower gap. So a place that symmetry doesn't fix is usually taken from those bands, and is only rough.", "The change that spin–orbit coupling makes to the gap is from HSE06 made self-consistent with it.", "Coordinates of k are in the reciprocal axes of the conventional cell."], "caution": "The crystal's structure or ground state is in some doubt; see the notes after the results.", "values": {"band_gap_eV": 2.86, "gap_type": "indirect", "valence_top_at": "near k = (−0.4, 0.07, 0.11)", "conduction_bottom_at": "Γ", "least_direct_gap_eV": 2.94, "least_direct_gap_at": "Γ", "band_gap_with_spin_orbit_eV": 2.83, "least_direct_gap_with_spin_orbit_eV": 2.91}, "structure": {"cell": {"a": 6.014, "b": 7.084, "c": 7.605, "alpha": 72.55, "beta": 85.53, "gamma": 76.52}, "sites": [["Ag", "2i", 0.2212, 0.2132, 0.2452], ["Ag", "2i", 0.2237, 0.835, 0.539], ["W", "2i", 0.2321, 0.2465, 0.7239], ["W", "2i", 0.2254, 0.7906, 0.046], ["O", "2i", 0.0733, 0.7865, 0.2954], ["O", "2i", 0.1075, 0.1426, 1.0018], ["O", "2i", 0.1654, 0.5052, 0.6983], ["O", "2i", 0.2771, 0.5361, 0.0686], ["O", "2i", 0.2987, 0.9016, 0.8046], ["O", "2i", 0.3424, 0.2271, 0.5051], ["O", "2i", 0.482, 0.816, 0.1536]], "relaxed_in": "r²SCAN", "starting_structure": "a measured one from the Crystallography Open Database"}, "ground_state": {"method": "r²SCAN", "program": "dft", "energy_above_hull_meV_per_atom": 0, "band_gap_eV": 1.81, "band_gap_with_spin_orbit_eV": 1.78, "magnetic_order": "none"}, "notes_on_the_results": {"notes": ["The remaining notes are on the crystal's structure and ground state.", "The crystal's relaxation moved far from the starting structure."]}, "run_times": {"this_property": ["HSE06 single point with band energies, 2 runs (22 atoms, bands at 1 k-point): 23 s (12 k-points) and 48 s (36 k-points) on 16 vCPUs (AMD EPYC).", "HSE06+SOC single point with band energies (22 atoms, 12 k-points, bands at 1 k-point): 95 s on 32 vCPUs (AMD EPYC).", "Together these used 70 vCPU-minutes."]}}